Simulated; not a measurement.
{"formula": "PuGa3", "space_group": "P6_3/mmc", "property": "electric field gradients and quadrupole couplings", "method": {"name": "r²SCAN", "program": "dft", "known_error": "In our tests on 74 crystals, none a known magnet or with a U, 83 quadrupole couplings lay typically 10% from the measured ones, but small ones can be far off, and in four salts with nearly degenerate d orbitals Fe's Mössbauer splittings were mostly 1.6 to 3 times too large."}, "notes": ["The gradients are for atoms at rest. Vzz is the tensor's principal value of largest size. A coupling is the size of eQVzz/h, for the isotope's tabulated quadrupole moment Q (Stone, IAEA, INDC(NDS)-0833, 2021).", "Spin–orbit coupling is left out, which can move the gradients at and beside Pu. In our tests it moved some heavy elements' by next to nothing, and Bi's in Bi₂Se₃ by over half.", "The remaining notes are on the crystal's structure and ground state.", "A partly filled 5f shell has several states in r²SCAN, and a calculation can end in one that is up to 0.1 eV per atom above the lowest, with another gap and another ranking of the magnetic orders. In our tests, r²SCAN's volumes for metals with moments on plutonium ran from 6% too small to 10% too large.", "The ground state's moments on plutonium are the spins alone, without the orbital moments that spin–orbit coupling brings. The real moments on plutonium, and their order, may be quite different, and in many such metals they vanish.", "DFT can miss strong correlation in the 5f bands of plutonium, so the real states at the Fermi level may be quite different.", "r²SCAN can give a metal moments that are too large, or that the real one lacks, and can choose the wrong order."], "caution": "The crystal's structure or ground state is in some doubt; see the notes after the results.", "values": {"sites": {"Pu": {"Vzz_1e21_V_per_m2": null}, "Ga": {"Vzz_1e21_V_per_m2": -2.32, "asymmetry": 0.04, "Vzz_axis": "at right angles to c", "isotope": "69Ga", "quadrupole_coupling_size_MHz": 9.59, "highest_NQR_line_MHz": 4.8}}}, "structure": {"cell": {"a": 6.31, "c": 4.523}, "sites": [["Pu", "2c", "1/3", "2/3", 0.25], ["Ga", "6h", 0.8531, 0.7062, 0.25]], "relaxed_in": "r²SCAN", "starting_structure": "a calculated one from the Materials Project"}, "ground_state": {"method": "r²SCAN", "program": "dft", "energy_above_hull_meV_per_atom": 0, "magnetic_order": "antiferromagnetic"}, "notes_on_the_results": {"notes": ["In 10²¹ V/m², Vzz comes out as +16.1 (asymmetry 0.03) at Pu. That isn't given as a value, since the f shell may be partly filled, and this calculation can't be relied on for which of its orbitals are filled.", "Among the atoms of Ga, Vzz lies along 3 different directions.", "By Löwdin's projections, Ga's p orbital along the axis of Vzz holds 0.67 electrons, and the two across it 0.63 each on average. These counts move charge from anions to cations, so they compare only between sites with like neighbours, and to about 0.03 electron. In our tests an imbalance of under 0.2 electron followed the gradient poorly.", "The gradients are those of the magnetic state, whose order, uneven filling of the orbitals or slight distortion can give a site a gradient or an asymmetry that the structure's symmetry forbids. Where it makes a site's atoms differ, the largest is given. Vzz runs from −2.32 to −1.89 at Ga. An NQR line leaves out the hyperfine field of that order, which would split it.", "The remaining notes are on the crystal's structure and ground state.", "In its magnetic order, a distortion strains the crystal by up to 0.4% and shifts atoms by up to 0.02 Å, which is averaged out in the structure that is given.", "Spin–orbit coupling takes the ground state's density of states at the Fermi level from 0.67 to 0.98 per eV per atom. So large a change may come from a sharp peak, and is then unreliable."]}, "run_times": {"this_property": ["r²SCAN single point with electric field gradients, 2 runs (16 atoms, spin-polarised): 45 s (288 k-points) and 61 s (560 k-points) on 16 vCPUs (AMD EPYC).", "r²SCAN single point (16 atoms, 288 k-points, spin-polarised): 66 s on 16 vCPUs (AMD EPYC).", "Together these used 46 vCPU-minutes."]}}